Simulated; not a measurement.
{"formula": "Hf2Ru5SiB2", "space_group": "P4/mbm", "property": "optical response and colour of a metal", "method": {"name": "r²SCAN", "program": "dft", "known_error": "In our tests on 21 metals, its reflectance near 633 nm missed the measured one by 4 percentage points in the median, but by 19 to 28 in copper, TiN and AuAl₂, and in an earlier test by 38 in VN."}, "notes": ["The spectrum is that of independent particles, without local fields or spin–orbit coupling. The free electrons' damping isn't calculated, but taken as 0.1 eV. The transitions between bands are smeared by 0.1 eV, and their lifetimes, which would smooth peaks and dips, are left out.", "A reflectance is a flat surface's at normal incidence, and the colour is that of its mirror reflection in daylight. They and ε are means over polarisations. The film is free-standing and has that mean ε, and the sunlight is AM1.5G. The sphere is far smaller than the wavelength, and a value for a range is a mean over photon energy.", "The lowest plasmon is taken as the first energy at which ε₁ rises through zero with an ε₂ under 2, or under 5 if that zero is sharp. The strongest peak of energy loss can lie far higher. Over 8 eV ε₁ often grazes zero, so the plasmon can be many eV wide, and another zero could have counted. Its energy hasn't been tested against measurement."], "values": {"unscreened_plasma_energy_of_free_electrons_eV": 3.45, "least_unscreened_plasma_energy_over_polarisations_eV": 2.21, "polarisation_of_plasmon_and_onset": "along c", "lowest_plasmon_eV": 22.82, "interband_onset_eV": null, "reflectance_percent": {"450 nm": 47, "550 nm": 44, "633 nm": 47, "650 nm": 47}, "permittivity_at_633_nm": {"ε1": 13, "ε2": 18}, "interband_ε2": {"0.5 eV": 36, "0.75 eV": 26, "1 eV": 19, "1.25 eV": 11, "1.5 eV": 12, "2 eV": 18, "3 eV": 20, "5 eV": 13}, "colour_CIELAB": {"L*": 73, "a*": 2, "b*": -2, "C*": 3}, "sunlight_absorbed_by_an_opaque_piece_percent": 52, "daylight_through_a_10_nm_film_percent": 25, "width_of_hyperbolic_range_eV": 0.0, "absorption_of_a_small_sphere_in_water_um2_per_um3": {"400 to 700 nm": 7.8, "700 to 1350 nm": 5.4}, "mean_interband_ε2_from_800_to_2500_nm": 20}, "structure": {"cell": {"a": 9.24, "c": 3.025}, "sites": [["Hf", "4g", 0.1754, 0.6754, 0], ["Ru", "2c", 0, 0.5, 0.5], ["Ru", "8j", 0.069, 0.2111, 0.5], ["Si", "2a", 0, 0, 0], ["B", "4g", 0.3756, 0.8756, 0]], "relaxed_in": "r²SCAN", "starting_structure": "a calculated one from the Alexandria database"}, "ground_state": {"method": "r²SCAN", "program": "dft", "energy_above_hull_meV_per_atom": 0, "magnetic_order": "none"}, "notes_on_the_results": {"notes": ["The free electrons' plasma energy is 3.45 eV (2.2 across c and 5.1 along c). The plasmon is given for light polarised along c, where the crystal conducts best. That polarisation's ε₁ first rises through zero at 1.08 eV, but with an ε₂ of 9.1 that is too damped to count as a plasmon. The lowest zero that is sharp, or has little loss, is the plasmon at 22.82 eV.", "Up to 8 eV, the mean ε₂ of the transitions between bands has a local peak of 22 at 3.4 eV. For light polarised along c, the ε₂ of the transitions between bands is already over 1 at 0.3 eV, the lowest energy that is looked at, so no onset is given. A clear window, in which it stays under 1 just above the plasmon, is looked for only where the plasmon lies under 5 eV.", "At 633 nm, depending on the polarisation, it reflects 49% across c and 42% along c, a contrast of 7 points.", "Between 0.5 and 5 eV, a small sphere of it in water absorbs with its most prominent peak at 1.12 eV, where its cross-section for each volume is 7.5 μm² per μm³ and ε is 1.3 + 8.8i for the polarisation that absorbs most. By 5 eV that cross-section has risen further, to 38. The sphere's plasmon needs ε₁ near −3.5 and a small ε₂.", "From 4.09 eV to 4.66 eV, ε₁ is negative for one polarisation and positive for another, and that is the widest of several such stretches. But to count as hyperbolic it has to be larger in size than ε₂ in both, and no such range is 0.05 eV wide. Within that stretch it comes nearest at 4.25 eV, where ε is 0.81 + 16i across c and −0.93 + 19i along c."]}, "run_times": {"this_property": ["r²SCAN single point with independent-particle optics (20 atoms, 224 k-points, 112-point k-mesh for the optics, 296 bands, k·p interpolation between the k-points): 5.2 min on 4 vCPUs (Intel Xeon)."]}}